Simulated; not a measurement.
{"formula": "Rb2CePd3S6", "space_group": "Fmmm", "property": "refractive index and optical absorption", "method": {"name": "r²SCAN+rVV10 by independent particles, moved to HSE06's gap, without excitons, local fields, phonons or spin–orbit coupling", "program": "dft", "known_error": "In our tests on 54 crystals with direct gaps over 1.2 eV, it missed the refractive index measured below the gap by 3% on average, while Abbe numbers were about a quarter too high, and absorption near the edge was often only half the measured."}, "notes": ["r²SCAN+rVV10 misplaces the f levels of Ce, so the transitions from or to them are unreliable.", "The onsets share the error of HSE06's gap. In our three tests on gaps that end in an empty f level, HSE06 without spin–orbit coupling lay 0 to 1.1 eV above the measured optical gap.", "Coordinates of k are in the reciprocal axes of the conventional cell.", "The remaining notes are on the crystal's structure and ground state.", "r²SCAN leaves the 4f electron of trivalent Ce at the Fermi level, which can make an insulator a metal. A partly filled 4f shell has several states in r²SCAN, and a calculation can end in one that is up to 0.1 eV per atom above the lowest."], "caution": "Some of these results are doubtful; see the notes after them.", "values": {"refractive_index_at_long_wavelengths": 2.66, "electronic_permittivity": 7.06, "refractive_index_at_589_nm": 3.53, "refractive_index_at_589_nm_by_polarisation": {"along a": 3.68, "along b": 2.94, "along c": 3.94}, "birefringence_at_long_wavelengths": 0.27, "birefringence_at_589_nm": 1.004, "abbe_number": null, "onset_of_direct_absorption_at_1_per_μm_eV": 1.84, "onset_above_band_gap_eV": 0.08, "onset_of_direct_absorption_at_10_per_μm_eV": 2.03, "direct_absorption_at_589_nm_per_μm": 15, "efficiency_of_an_ideal_solar_cell_0.5_μm_thick_by_direct_absorption_percent": 24.9}, "structure": {"cell": {"a": 9.781, "b": 14.294, "c": 16.963}, "sites": [["Rb", "8f", 0.25, 0.25, 0.25], ["Rb", "8h", 0, 0.2037, 0], ["Ce", "8i", 0, 0, 0.3313], ["Pd", "8g", 0.3241, 0, 0], ["Pd", "16n", 0.1606, 0, 0.1558], ["S", "16m", 0, 0.1118, 0.1972], ["S", "32p", 0.1933, 0.1128, 0.4005]], "relaxed_in": "r²SCAN+rVV10", "starting_structure": "a guess, made by putting other elements into another crystal's structure, and relaxing or resizing it with learned potentials"}, "ground_state": {"method": "r²SCAN+rVV10", "program": "dft", "energy_above_hull_meV_per_atom": 0, "magnetic_order": "none"}, "notes_on_the_results": {"notes": ["Every transition is moved up by 0.81 eV, which makes the least direct gap 1.78 eV, as in HSE06. That is also its band gap, to within 0.02 eV.", "The transition across r²SCAN+rVV10's least direct gap, at a point near k = (0.35, 0, 1), is forbidden or nearly so: its Kane energy 2|p|²/m is under 0.01 eV. The first transition at that point whose mean Kane energy is 1 eV or more lies 1.37 eV higher.", "Some polarisation reaches 1 per μm at 1.82 eV, and at 2.06 eV all of them do, a spread of 0.24 eV. By axis, it is first reached at 1.84 eV along a, 2.06 eV along b and 1.82 eV along c.", "Up to 9 eV, the mean ε₂, smoothed by 0.1 eV, has 5 peaks, of which the lowest in energy and the most prominent are 5.6 at 2.3 eV, 7.3 at 3.5 eV, 7.1 at 4.0 eV and 5.9 at 7.1 eV.", "Light of 589 nm lies above the direct gap, so the index there is the real part of a complex one, which we haven't tested and which can change fast with the wavelength. The mean index doesn't rise from 656 nm to 486, where it is 3.28 and 2.67, so it has no Abbe number.", "Sunlight (AM1.5G) offers 20.7 mA/cm² above the band gap of 1.76 eV, of which a film 500 nm thick on a mirror, with no reflection at its front, absorbs 18.6. With only the radiative loss of a perfect absorber with that gap, a film's efficiency would be 24.9%.", "Spin–orbit coupling, which is left out, narrows the band gap by 0.09 eV, and may move the onsets by as much.", "The remaining notes are on the crystal's structure and ground state.", "At its size, the gap in r²SCAN+rVV10 is typically 20 to 40% too narrow, by our tests, and can be under half the real one.", "Its Ce comes out tetravalent, with no moment, which is doubtful in a compound without N, O, F or Cl: in our tests Ce was trivalent in all 30 such compounds that had a gap and a measured structure, though most of their formulas ask for that. So the real crystal, if it exists, may have moments on Ce, and then a narrower gap or none, whatever the method's usual error."]}, "run_times": {"this_property": ["HSE06 single point with band energies (24 atoms, 32 k-points, bands at 7 k-points): 5.9 min on 32 vCPUs (Intel Xeon).", "r²SCAN+rVV10 single point with independent-particle optics (24 atoms, 4×4×4 k-mesh, 282 bands, k·p interpolation between the k-points): 1.8 min on 16 vCPUs (Intel Xeon).", "r²SCAN+rVV10 single point with independent-particle optics (24 atoms, 4×4×4 k-mesh, 1 k-point for the optics, 90 empty bands): 97 s on 16 vCPUs (Intel Xeon).", "Together these used 4.1 vCPU-hours."]}}